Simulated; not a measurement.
{"formula": "Ag2HgSnTeS3", "space_group": "Cm", "property": "band gap under pressure", "method": {"name": "r²SCAN+rVV10, from cells of slightly less and more volume with the shape and atoms relaxed, at 0 K", "program": "dft", "known_error": "In our tests of r²SCAN on nine mostly stiff crystals without moments, the gap's dE/d ln V was on average 1.0 eV from the measured one and its dE/dP 7 meV per GPa, though a soft crystal's error per GPa can be many times that."}, "notes": ["The remaining notes are on the crystal's structure and ground state.", "The ground state's two gaps alone don't show whether spin–orbit coupling has inverted the bands.", "r²SCAN+rVV10 puts Cu's and Ag's filled d levels too high, so such a compound's gap is typically 0.6 to 1.1 eV too narrow, and can close."], "caution": "Some of these results are doubtful; see the notes after them.", "values": {"gap_slope_with_pressure_meV_per_GPa": 26.8, "gap_slope_with_log_volume_eV": -1.22, "least_direct_gap_slope_with_log_volume_eV": -1.47, "hydrostatic_bulk_modulus_GPa": 45.4}, "structure": {"cell": {"a": 8.44, "b": 8.132, "c": 7.344, "beta": 124.21}, "sites": [["Ag", "4b", 0, 0.204, 0], ["Hg", "2a", 0.4547, 0, 0.4688], ["Sn", "2a", 0.9543, 0, 0.4653], ["Te", "2a", 0.3462, 0, 0.7582], ["S", "2a", 0.8293, 0, 0.6902], ["S", "4b", 0.3541, 0.2622, 0.2224]], "relaxed_in": "r²SCAN+rVV10", "starting_structure": "a calculated one from the Open Quantum Materials Database"}, "ground_state": {"method": "r²SCAN+rVV10", "program": "dft", "energy_above_hull_meV_per_atom": 49, "band_gap_eV": 0.11, "band_gap_with_spin_orbit_eV": 0.1, "magnetic_order": "none"}, "notes_on_the_results": {"notes": ["With 1% less and more volume (steps of 0.01 in ln V), and the shape and atoms relaxed, the pressure changes by +0.46 and −0.45 GPa, which is a bulk modulus of 45.4 GPa. Each 1% of volume changes a by 0.29%, b by 0.45% and c by 0.30%, and the angles too.", "The r²SCAN+rVV10 gap changes by +13 meV when squeezed and by −12 meV when stretched, so dE/d ln V is −1.22 eV and dE/dP is 26.8 meV per GPa.", "The least direct gap changes by +15 meV when squeezed and by −14 meV when stretched, so its dE/d ln V is −1.47 eV and its dE/dP is 32.5 meV per GPa.", "Spin–orbit coupling may invert the bands, and these values, which leave it out, could then be far off."]}, "run_times": {"this_property": ["r²SCAN+rVV10 relaxation in a fixed cell, 9 runs (8 atoms, 180 k-points): from 7 s (1 step) to 29 s (6 steps) on 16 vCPUs (AMD EPYC), summing to 3.1 min.", "r²SCAN+rVV10 single point with band energies, 3 runs (8 atoms): from 14 s (128 k-points, bands at 196 k-points) to 24 s (180 k-points, bands at 304 k-points) on 16 vCPUs (AMD EPYC), summing to 53 s.", "Together these used 63 vCPU-minutes."]}}